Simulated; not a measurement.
{"formula": "TiV14Cr", "space_group": "Cmmm", "property": "magnetic ground state among collinear orders", "method": {"name": "r²SCAN", "program": "dft", "known_error": "On metals of V to Ni other than oxides and halides in our tests, it told rightly whether a magnet has a net moment or is an antiferromagnet in 82 of 96, made strong magnets' net moments 14% too large on average, and gave moments to 13 of 22 that have no magnetic order. Its competing phases and elements may have used any of our builds. Put on one zero, their energies agreed within 0.13 meV per atom in nine of ten, but about one magnetic run in fifty ended in another state."}, "notes": ["The moments are spins alone, and a site's is that within a sphere whose radius is about 0.4 of its atom's shortest bond.", "A label such as V2 counts that element's sites, in the structure's order.", "Moments that are too large can reverse the polarisation's sign, as they do in iron.", "r²SCAN puts the magnetic metals Cr, Fe and Co too low in energy beside many of their compounds, so one that has been made can seem unstable, most of all where that element is among its competing phases.", "In our tests r²SCAN made most magnetic metals' net moments too large, a few by over half. A weak moment can be several times too large, and even a large one may not be real."], "caution": "Some of these results are doubtful; see the notes after them.", "values": {"magnetic_order": "ferrimagnetic", "kind_of_order_is_decided_in_this_method": true, "net_moment_μB_per_formula_unit": 2.41, "magnetisation_T": 0.13, "site_moments_μB": {"Ti": 0.49, "V2": 0.73, "V3": 1.18, "V4": -0.26, "V5": -0.17, "V6": 0.32, "Cr": -1.93}, "spin_polarisation_at_fermi_level_percent": -5, "list_of_orders": [{"order": "the ground state's order (spins opposed in all of the Cr–V3 pairs at 2.60 Å)", "energy_meV_per_magnetic_atom": 0}, {"order": "no moments", "energy_meV_per_magnetic_atom": 65}]}, "structure": {"cell": {"a": 6.015, "b": 8.464, "c": 8.496}, "sites": [["Ti", "2a", 0, 0, 0], ["V", "2c", 0.5, 0, 0.5], ["V", "2d", 0, 0, 0.5], ["V", "4e", 0.25, 0.25, 0], ["V", "4f", 0.25, 0.25, 0.5], ["V", "8n", 0, 0.2475, 0.2535], ["V", "8o", 0.2581, 0, 0.2576], ["Cr", "2b", 0.5, 0, 0]], "relaxed_in": "r²SCAN", "starting_structure": "a calculated one from the Alexandria database"}, "ground_state": {"method": "r²SCAN", "program": "dft", "energy_above_hull_meV_per_atom": 29}, "notes_on_the_results": {"notes": ["By their coarse meshes of k-points, the list's energies can be several meV off.", "The polarisation is averaged over about 0.1 eV, and is negative since it favours the minority spin.", "Spins are opposed in all of the Cr–V3 pairs at 2.60 Å and in none of the V3–V3 pairs at 3.01 Å.", "This is the lowest state found from 23 collinear starts. The list's distances and energies, per magnetic atom, are from rougher runs with fewer k-points, on the structure relaxed from parallel spins. Some spins of a parallel start turned over by themselves, so there is no relaxed parallel state to compare with. The atoms that count as magnetic here are 21% of the V and all of the Cr."]}}